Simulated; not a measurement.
{"material": "In₀.₁₂₅Al₀.₃₇₅Ga₀.₅N/GaN on ZnO(0001)", "family": "junctions of wurtzite nitrides and oxides", "design": {"substrate": "ZnO", "face": "0001", "first": "In0.125Al0.375Ga0.5N", "second": "GaN"}, "junction": "In₀.₁₂₅Al₀.₃₇₅Ga₀.₅N/GaN on ZnO(0001)", "substrate": "ZnO", "face": "0001", "method": "VASP 6.6.1, with our DFT code for larger cells. Each layer is strained to the substrate's lattice and relaxed in r²SCAN+rVV10. Its band edges are HSE06's, plus the shift that spin–orbit coupling gives the valence edge in r²SCAN. A superlattice of the two, relaxed in r²SCAN, lines them up. An alloy's conduction edge is the centre of its lowest unfolded valley. For the first layer, our DFT code then relaxed the small cell and several random ones of 256 atoms in r²SCAN+rVV10, under the same strain, and calculated their levels in HSE06. The random cells' mean edges take the place of the small cell's. They are lined up with that cell by the mean potential at their atoms. The two programs' energies are matched at the small cell's highest filled and lowest empty levels, and our DFT code's unfolded weights are scaled to match VASP's in the small cell. The superlattice, the spin–orbit shift and the structures that are shown are the small cell's.", "check_against_measurements": {"summary": "Against ten measured wurtzite junctions, all with GaN or ZnO as one side, changes in the barrier for holes were worse than predicting none. That comes from ScAlN on GaN, which missed a second-hand value (Jin et al., 2020, as quoted by Lonergan et al., 2026) by 0.79 eV. Our DFT code gives the same barrier within 0.01, and the cause is unchecked. Scandium was left out of these rules after that was seen. The other nine missed by 0.07 on average, where their measured barriers average only 0.11 and none is over 0.25, so they miss the bar too. Of four barriers for electrons, two came out at about half the measured value, and one at over twice it. Larger barriers are unchecked, and the gaps weren't scored.", "properties": {"barrier for electrons": {"bar": "missed, with only four measured junctions against the six needed, which were 0.18 eV off on barriers that average 0.33", "least_change_taken_as_resolved": "0.35 eV"}, "barrier for holes": {"bar": "missed, with an error in a change of 0.25 eV, or 0.09 without one junction with scandium, where predicting no change has 0.17 and the bar is half of that", "least_change_taken_as_resolved": "0.35 eV"}}, "failed": {"barrier for holes, counting one junction with scandium, which was then left out of the family": "an error in a change of 0.25 eV, against a bar of 0.09 and 0.17 for predicting no change"}}, "limits": "The atoms are at rest and the interfaces abrupt. Each layer is taken as coherent and uniform, whether or not it could be grown so. This method's gaps are mostly too small, by up to about 0.3 eV in cubic III–V compounds, 0.5 in cubic II–VI ones and 0.9 in ZnO, so it can close a narrow gap that is really open. On this polar face the layers' polarisation gives them fields. The barriers are the steps at the interfaces, without those. In the first layer, the small cell lines indium up in a chain, which tends to lift and split its top valence levels. That is why the edges are from larger cells. The splitting and the structures that are shown, the superlattice's too, have the chain, and aren't the random alloy's. The random cells' standard errors are only from the scatter between them, and their edges aren't known to have converged with their size. In the first layer, the highest level of some random cells is a tail state with little of Γ's weight, and their band itself lies lower. The line-up is the mean over two cuts of the alloy's cell, of which the first is shown. The check against measurements was made without the larger cells, so it doesn't test that step.", "definition": "A barrier is the step in energy that a carrier meets in passing from the first layer into the second, as the mean of the superlattice's two interfaces. For electrons it is the second layer's conduction edge less the first's, and for holes the first layer's valence edge less the second's.", "barriers_eV": {"HSE06": {"electrons": -0.078, "holes": -0.2}, "HSE06 with spin–orbit coupling": {"electrons": -0.078, "holes": -0.2}}, "alignment_as_calculated": "of type I, with both carriers in the second layer, though its smaller barrier is near enough to zero for the method's error to change the type", "fields_along_0001_in_the_superlattices_layers_MV_per_cm": [0.8, -0.3], "first_layer": {"material": "In0.125Al0.375Ga0.5N", "cell": "one special quasirandom structure of 32 atoms, and 6 random cells of 256 for its edges", "unstrained_a_by_Vegards_law_A": 3.197, "mean_strain_in_plane_percent": 0.97, "strain_along_growth_axis_percent": -0.29, "mean_tensile_stress_in_plane_GPa": 4.3, "mean_bond_lengths_A": {"Al–N": 1.916, "Ga–N": 1.966, "In–N": 2.103}, "band_gap_eV": {"HSE06": 3.313, "HSE06 with spin–orbit coupling": 3.314}, "standard_errors_of_the_random_cells_mean_eV": {"valence_edge": 0.011, "conduction_edge": 0.004, "gap": 0.012}, "small_cells_HSE06_valleys_above_its_own_conduction_edge_eV": {"Γ": [0.0], "U": [2.08, 2.05, 2.05], "M": [2.86, 2.79, 2.79], "K": [2.86]}, "small_cells_r2SCAN_splitting_of_top_two_valence_bands_by_strain_and_its_low_symmetry_eV": 0.13, "small_cells_own_highest_level_above_the_valence_edge_eV": 0.106, "structure_before_relaxing": {"cell_A": [[6.456, 0.0, 0.0], [-3.228, 5.591, 0.0], [0.0, 0.0, 10.278]], "symbols": ["Al", "N", "Ga", "N", "In", "N", "Ga", "N", "Al", "N", "Ga", "N", "In", "N", "Ga", "N", "Ga", "N", "Ga", "N", "Al", "N", "Al", "N", "Ga", "N", "Ga", "N", "Al", "N", "Al", "N"], "positions_A": [[0.0, 1.864, 1.285], [0.0, 1.864, 3.212], [1.614, 0.932, 3.854], [1.614, 0.932, 0.642], [0.0, 1.864, 6.424], [0.0, 1.864, 8.351], [1.614, 0.932, 8.994], [1.614, 0.932, 5.782], [-1.614, 4.659, 1.285], [-1.614, 4.659, 3.212], [0.0, 3.727, 3.854], [0.0, 3.727, 0.642], [-1.614, 4.659, 6.424], [-1.614, 4.659, 8.351], [0.0, 3.727, 8.994], [0.0, 3.727, 5.782], [3.228, 1.864, 1.285], [3.228, 1.864, 3.212], [4.842, 0.932, 3.854], [4.842, 0.932, 0.642], [3.228, 1.864, 6.424], [3.228, 1.864, 8.351], [4.842, 0.932, 8.994], [4.842, 0.932, 5.782], [1.614, 4.659, 1.285], [1.614, 4.659, 3.212], [3.228, 3.727, 3.854], [3.228, 3.727, 0.642], [1.614, 4.659, 6.424], [1.614, 4.659, 8.351], [3.228, 3.727, 8.994], [3.228, 3.727, 5.782]]}, "structure_after_relaxing": {"cell_A": [[6.456, 0.0, 0.0], [-3.228, 5.591, 0.0], [0.0, 0.0, 10.308]], "symbols": ["Al", "N", "Ga", "N", "In", "N", "Ga", "N", "Al", "N", "Ga", "N", "In", "N", "Ga", "N", "Ga", "N", "Ga", "N", "Al", "N", "Al", "N", "Ga", "N", "Ga", "N", "Al", "N", "Al", "N"], "positions_A": [[-0.017, 1.854, 1.263], [-0.021, 1.851, 3.176], [1.624, 0.938, 3.772], [1.583, 0.914, 0.74], [0.007, 1.868, 6.437], [-0.028, 1.848, 8.569], [1.632, 0.942, 9.094], [1.758, 1.015, 5.7], [-1.631, 4.649, 1.263], [-1.635, 4.647, 3.176], [0.01, 3.733, 3.772], [-0.031, 3.71, 0.74], [-1.607, 4.663, 6.437], [-1.642, 4.643, 8.569], [0.018, 3.738, 9.094], [0.144, 3.81, 5.7], [3.239, 1.87, 1.259], [3.242, 1.872, 3.195], [4.822, 0.92, 3.841], [4.863, 0.944, 0.618], [3.227, 1.863, 6.429], [3.262, 1.883, 8.379], [4.829, 0.924, 9.027], [4.715, 0.859, 5.809], [1.625, 4.665, 1.259], [1.628, 4.667, 3.195], [3.208, 3.716, 3.841], [3.249, 3.739, 0.618], [1.613, 4.659, 6.429], [1.648, 4.679, 8.379], [3.215, 3.72, 9.027], [3.101, 3.654, 5.809]]}}, "second_layer": {"material": "GaN", "cell": "four atoms", "unstrained_a_by_Vegards_law_A": 3.182, "mean_strain_in_plane_percent": 1.45, "strain_along_growth_axis_percent": -0.68, "mean_tensile_stress_in_plane_GPa": 6.2, "mean_bond_lengths_A": {"Ga–N": 1.961}, "band_gap_eV": {"HSE06": 3.035, "HSE06 with spin–orbit coupling": 3.036}, "HSE06_valleys_above_conduction_edge_eV": {"Γ": [0.0], "U": [2.31, 2.31, 2.31], "M": [3.06, 3.06, 3.06], "K": [3.4]}, "r2SCAN_splitting_of_top_two_valence_bands_eV": 0.08, "structure_before_relaxing": {"cell_A": [[3.228, 0.0, 0.0], [-1.614, 2.796, 0.0], [0.0, 0.0, 5.137]], "symbols": ["Ga", "N", "Ga", "N"], "positions_A": [[0.0, 1.864, 1.284], [0.0, 1.864, 3.21], [1.614, 0.932, 3.852], [1.614, 0.932, 0.642]]}, "structure_after_relaxing": {"cell_A": [[3.228, 0.0, 0.0], [-1.614, 2.796, 0.0], [0.0, 0.0, 5.146]], "symbols": ["Ga", "N", "Ga", "N"], "positions_A": [[0.0, 1.864, 1.273], [0.0, 1.864, 3.229], [1.614, 0.932, 3.846], [1.614, 0.932, 0.657]]}}, "superlattice_before_relaxing": {"cell_A": [[6.456, 0.0, 0.0], [-3.228, 5.591, 0.0], [0.0, 0.0, 30.899]], "symbols": ["Al", "N", "Ga", "N", "In", "N", "Ga", "N", "Al", "N", "Ga", "N", "In", "N", "Ga", "N", "Ga", "N", "Ga", "N", "Al", "N", "Al", "N", "Ga", "N", "Ga", "N", "Al", "N", "Al", "N", "Al", "N", "Ga", "N", "Al", "N", "Ga", "N", "Ga", "N", "Ga", "N", "Ga", "N", "Ga", "N", "Ga", "N", "Ga", "N", "Ga", "N", "Ga", "N", "Ga", "N", "Ga", "N", "Ga", "N", "Ga", "N", "Ga", "N", "Ga", "N", "Ga", "N", "Ga", "N", "Ga", "N", "Ga", "N", "Ga", "N", "Ga", "N", "Ga", "N", "Ga", "N", "Ga", "N", "Ga", "N", "Ga", "N", "Ga", "N", "Ga", "N", "Ga", "N"], "positions_A": [[-0.017, 1.854, 1.263], [-0.021, 1.851, 3.176], [1.624, 0.938, 3.772], [1.583, 0.914, 0.74], [0.007, 1.868, 6.437], [-0.028, 1.848, 8.569], [1.632, 0.942, 9.094], [1.758, 1.015, 5.7], [-1.631, 4.649, 1.263], [-1.635, 4.647, 3.176], [0.01, 3.733, 3.772], [-0.031, 3.71, 0.74], [-1.607, 4.663, 6.437], [-1.642, 4.643, 8.569], [0.018, 3.738, 9.094], [0.144, 3.81, 5.7], [3.239, 1.87, 1.259], [3.242, 1.872, 3.195], [4.822, 0.92, 3.841], [4.863, 0.944, 0.618], [3.227, 1.863, 6.429], [3.262, 1.883, 8.379], [4.829, 0.924, 9.027], [4.715, 0.859, 5.809], [1.625, 4.665, 1.259], [1.628, 4.667, 3.195], [3.208, 3.716, 3.841], [3.249, 3.739, 0.618], [1.613, 4.659, 6.429], [1.648, 4.679, 8.379], [3.215, 3.72, 9.027], [3.101, 3.654, 5.809], [-0.017, 1.854, 11.571], [-0.021, 1.851, 13.484], [1.624, 0.938, 14.08], [1.583, 0.914, 11.048], [-1.631, 4.649, 11.571], [-1.635, 4.647, 13.484], [0.01, 3.733, 14.08], [-0.031, 3.71, 11.048], [3.239, 1.87, 11.567], [3.242, 1.872, 13.503], [4.822, 0.92, 14.149], [4.863, 0.944, 10.926], [1.625, 4.665, 11.567], [1.628, 4.667, 13.503], [3.208, 3.716, 14.149], [3.249, 3.739, 10.926], [-0.0, 1.864, 16.735], [0.0, 1.864, 18.691], [1.614, 0.932, 19.308], [1.614, 0.932, 16.118], [-0.0, 1.864, 21.881], [0.0, 1.864, 23.837], [1.614, 0.932, 24.453], [1.614, 0.932, 21.264], [-0.0, 1.864, 27.026], [0.0, 1.864, 28.982], [1.614, 0.932, 29.599], [1.614, 0.932, 26.41], [-1.614, 4.659, 16.735], [-1.614, 4.659, 18.691], [-0.0, 3.727, 19.308], [-0.0, 3.727, 16.118], [-1.614, 4.659, 21.881], [-1.614, 4.659, 23.837], [-0.0, 3.727, 24.453], [-0.0, 3.727, 21.264], [-1.614, 4.659, 27.026], [-1.614, 4.659, 28.982], [-0.0, 3.727, 29.599], [-0.0, 3.727, 26.41], [3.228, 1.864, 16.735], [3.228, 1.864, 18.691], [4.842, 0.932, 19.308], [4.842, 0.932, 16.118], [3.228, 1.864, 21.881], [3.228, 1.864, 23.837], [4.842, 0.932, 24.453], [4.842, 0.932, 21.264], [3.228, 1.864, 27.026], [3.228, 1.864, 28.982], [4.842, 0.932, 29.599], [4.842, 0.932, 26.41], [1.614, 4.659, 16.735], [1.614, 4.659, 18.691], [3.228, 3.727, 19.308], [3.228, 3.727, 16.118], [1.614, 4.659, 21.881], [1.614, 4.659, 23.837], [3.228, 3.727, 24.453], [3.228, 3.727, 21.264], [1.614, 4.659, 27.026], [1.614, 4.659, 28.982], [3.228, 3.727, 29.599], [3.228, 3.727, 26.41]]}, "superlattice_after_relaxing": {"cell_A": [[6.456, 0.0, 0.0], [-3.228, 5.591, 0.0], [0.0, 0.0, 30.899]], "symbols": ["Al", "N", "Ga", "N", "In", "N", "Ga", "N", "Al", "N", "Ga", "N", "In", "N", "Ga", "N", "Ga", "N", "Ga", "N", "Al", "N", "Al", "N", "Ga", "N", "Ga", "N", "Al", "N", "Al", "N", "Al", "N", "Ga", "N", "Al", "N", "Ga", "N", "Ga", "N", "Ga", "N", "Ga", "N", "Ga", "N", "Ga", "N", "Ga", "N", "Ga", "N", "Ga", "N", "Ga", "N", "Ga", "N", "Ga", "N", "Ga", "N", "Ga", "N", "Ga", "N", "Ga", "N", "Ga", "N", "Ga", "N", "Ga", "N", "Ga", "N", "Ga", "N", "Ga", "N", "Ga", "N", "Ga", "N", "Ga", "N", "Ga", "N", "Ga", "N", "Ga", "N", "Ga", "N"], "positions_A": [[0.001, 1.864, 1.264], [-0.006, 1.86, 3.175], [1.633, 0.943, 3.782], [1.58, 0.912, 0.689], [0.008, 1.868, 6.447], [-0.028, 1.847, 8.58], [1.635, 0.944, 9.102], [1.76, 1.016, 5.71], [-1.613, 4.66, 1.264], [-1.62, 4.656, 3.175], [0.019, 3.739, 3.782], [-0.034, 3.708, 0.689], [-1.606, 4.664, 6.447], [-1.642, 4.643, 8.58], [0.021, 3.739, 9.102], [0.146, 3.812, 5.71], [3.238, 1.87, 1.241], [3.243, 1.873, 3.184], [4.829, 0.924, 3.828], [4.886, 0.957, 0.654], [3.232, 1.866, 6.43], [3.266, 1.885, 8.384], [4.829, 0.924, 9.042], [4.719, 0.861, 5.803], [1.624, 4.665, 1.241], [1.629, 4.668, 3.184], [3.215, 3.72, 3.828], [3.272, 3.753, 0.654], [1.618, 4.662, 6.43], [1.651, 4.681, 8.384], [3.215, 3.72, 9.042], [3.105, 3.657, 5.803], [-0.015, 1.855, 11.575], [-0.016, 1.855, 13.479], [1.597, 0.922, 14.121], [1.582, 0.913, 11.052], [-1.629, 4.651, 11.575], [-1.63, 4.65, 13.479], [-0.017, 3.717, 14.121], [-0.032, 3.709, 11.052], [3.229, 1.864, 11.594], [3.224, 1.861, 13.543], [4.84, 0.931, 14.151], [4.857, 0.941, 10.946], [1.615, 4.66, 11.594], [1.61, 4.657, 13.543], [3.226, 3.726, 14.151], [3.243, 3.736, 10.946], [-0.005, 1.861, 16.719], [-0.004, 1.861, 18.68], [1.609, 0.929, 19.297], [1.604, 0.926, 16.088], [-0.003, 1.862, 21.873], [-0.001, 1.863, 23.833], [1.614, 0.932, 24.449], [1.611, 0.93, 21.257], [0.003, 1.866, 27.025], [0.007, 1.868, 28.983], [1.611, 0.93, 29.615], [1.615, 0.933, 26.408], [-1.619, 4.656, 16.719], [-1.618, 4.657, 18.68], [-0.005, 3.724, 19.297], [-0.01, 3.721, 16.088], [-1.617, 4.657, 21.873], [-1.615, 4.658, 23.833], [-0.0, 3.727, 24.449], [-0.003, 3.726, 21.257], [-1.611, 4.661, 27.025], [-1.607, 4.663, 28.983], [-0.003, 3.726, 29.615], [0.001, 3.728, 26.408], [3.218, 1.858, 16.715], [3.222, 1.86, 18.677], [4.837, 0.929, 19.294], [4.837, 0.929, 16.106], [3.226, 1.862, 21.873], [3.228, 1.864, 23.834], [4.841, 0.931, 24.452], [4.839, 0.93, 21.255], [3.227, 1.863, 27.031], [3.226, 1.863, 28.993], [4.849, 0.936, 29.6], [4.843, 0.932, 26.414], [1.604, 4.653, 16.715], [1.608, 4.655, 18.677], [3.223, 3.724, 19.294], [3.223, 3.725, 16.106], [1.612, 4.658, 21.873], [1.614, 4.659, 23.834], [3.227, 3.727, 24.452], [3.225, 3.726, 21.255], [1.613, 4.659, 27.031], [1.612, 4.658, 28.993], [3.235, 3.732, 29.6], [3.229, 3.728, 26.414]]}, "run_times": ["r²SCAN+rVV10 relaxation of the 32-atom cell in our DFT code (32 atoms): 24 s on 16 vCPUs (Intel Xeon).", "HSE06 levels of the 32-atom cell in our DFT code (32 atoms): 70 s on 16 vCPUs (Intel Xeon).", "r²SCAN+rVV10 relaxation of a random cell of 256 atoms in our DFT code, 6 runs (256 atoms): 168 to 514 s each on 32 vCPUs (AMD EPYC, Intel Xeon).", "HSE06 levels of a random cell of 256 atoms in our DFT code, 6 runs (256 atoms): 106 to 327 s each on 32 vCPUs (AMD EPYC, Intel Xeon)."]}